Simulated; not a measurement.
{"formula": "Ce2Te4O11Cl2", "space_group": "P-1", "property": "effective masses", "method": {"name": "r²SCAN without spin–orbit coupling or phonons, as the bare bands' conductivity masses, averaged over each edge's carriers at 300 K", "program": "The DFT code and BoltzTraP2 26.3.1"}, "notes": ["A carrier's mass is the harmonic mean over directions.", "The distance to the next band is the least at one k-point, among the states within 0.1 eV of the edge.", "A density-of-states mass gives the effective density of states at 300 K, and can lie under the conductivity mass where a band isn't parabolic.", "Spin–orbit coupling on its heavy atoms can change the masses markedly.", "Values are capped at 50 mₑ. A heavier mass is only rough, and the interpolation's noise can make it far too light.", "Coordinates of k are in the reciprocal axes of the conventional cell.", "The remaining notes are on the crystal's structure and ground state.", "The gap in r²SCAN is typically 20 to 30% too narrow, by our tests.", "With spin–orbit coupling a gap in r²SCAN is usually too narrow, so it needn't be nearer the real one than the gap without."], "caution": "Some of these results are doubtful; see the notes after them.", "structure": {"cell": {"a": 8.168, "b": 9.762, "c": 10.615, "alpha": 109.41, "beta": 108.99, "gamma": 98.22}, "sites": [["Ce", "2i", 0.1185, 0.3898, 0.3815], ["Ce", "2i", 0.3791, 0.1179, 0.1132], ["Te", "2i", 0.0364, 0.7392, 0.0475], ["Te", "2i", 0.2453, 0.9841, 0.6935], ["Te", "2i", 0.3005, 0.4648, 0.7605], ["Te", "2i", 0.4922, 0.234, 0.5021], ["Cl", "2i", 0.1343, 0.9019, 0.3922], ["Cl", "2i", 0.3935, 0.6192, 0.1222], ["O", "2i", 0.0087, 0.3532, 0.1507], ["O", "2i", 0.0653, 0.8193, 0.653], ["O", "2i", 0.1018, 0.4908, 0.6192], ["O", "2i", 0.1562, 0.175, 0.9742], ["O", "2i", 0.2113, 0.9121, 0.0911], ["O", "2i", 0.3255, 0.2418, 0.3322], ["O", "2i", 0.3265, 0.5932, 0.4395], ["O", "2i", 0.3392, 0.3633, 0.5879], ["O", "2i", 0.3819, 0.0036, 0.8874], ["O", "2i", 0.4216, 0.884, 0.6562], ["O", "2i", 0.4437, 0.6574, 0.8214]], "relaxed_in": "r²SCAN", "starting_structure": "a measured one from the Crystallography Open Database"}, "values": {"electron_mass_mₑ": "over 50", "electron_masses_by_direction_mₑ": {"at 4° from [1−1−1]": "over 50", "at 23° from the normal to the bc plane": "over 50", "at 10° from [01−1]": "over 50"}, "electron_mass_within_layers_mₑ": "over 50", "electron_density_of_states_mass_mₑ": 36, "effective_density_of_conduction_states_at_300_K_per_cm3": 5.5e+21, "conduction_bottom_at": "zone-boundary point k = (0, 0.5, −0.5)", "distance_to_the_next_conduction_band_eV": 0.01, "hole_mass_mₑ": 1.2, "hole_masses_by_direction_mₑ": {"at 12° from [101]": 0.8, "at 8° from [1−1−1]": 1.3, "at 9° from [110]": 2.5}, "hole_mass_within_layers_mₑ": 1.2, "hole_density_of_states_mass_mₑ": 1.2, "effective_density_of_valence_states_at_300_K_per_cm3": 3.5e+19, "valence_top_at": "zone-boundary point k = (0.5, 0, −0.5)", "distance_to_the_next_valence_band_eV": 0.13}, "ground_state": {"method": "r²SCAN", "program": "dft", "energy_above_hull_meV_per_atom": 0, "magnetic_order": "none"}, "notes_on_the_results": {"notes": ["The conduction band comes within 0.02 eV of its bottom at the zone-boundary point k = (0.5, 0, −0.5) too.", "Electrons, whose edge lies at the zone-boundary point k = (0, 0.5, −0.5): 670 mₑ at 4° from [1−1−1], 4500 at 23° from the normal to the bc plane and 18000 at 10° from [01−1], with a harmonic mean of 1700. Within the layers the mass runs from 670 mₑ at 3° from [1−1−1] to 4600 at 23° from the normal to the bc plane, with a harmonic mean of 1200. Their band comes within 0.02 eV of that edge at the zone-boundary point k = (0.5, 0, −0.5), where the gap counts as direct. Their density-of-states mass, with all bands and valleys, is 36.4 mₑ. At the edge's own wavevector, the next band lies 0.01 eV higher. Among the states within 0.1 eV of the edge, that vertical distance is no smaller.", "The gap of these bands, 1.59 eV, is well under HSE06's with spin–orbit coupling, 2.66, so their edges may be other states than the real ones, or have other shapes.", "The conduction band may be cerium's 4f, which r²SCAN misplaces.", "A check of the slopes at some points suggests that the interpolation makes the electrons about 8% too heavy.", "The remaining notes are on the crystal's structure and ground state.", "The ground state's band edges weren't searched for again with spin–orbit coupling, so its gap with that may be too wide."], "on_the_method": {"known_error": "We have no test on bands as narrow as its electrons', whose masses depend strongly on the functional, and whose real carriers often hop as small polarons."}}, "run_times": {"this_property": ["r²SCAN single point with band energies, 6 runs (38 atoms, 18 k-points): from 12 s (bands at 1 k-point) to 2.4 min (bands at 320 k-points) on 16 vCPUs, summing to 8.9 min.", "BoltzTraP2, band interpolation and Boltzmann transport (38 atoms, 32 bands, 564 irreducible k-points): 8 s on 4 vCPUs (AMD EPYC).", "Together these used 2.4 vCPU-hours."]}}